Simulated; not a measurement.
{"formula": "Zr2Ni12P7", "space_group": "P-6", "property": "optical response and colour of a metal", "method": {"name": "r²SCAN", "program": "dft", "known_error": "In our tests on 21 metals, its reflectance near 633 nm missed the measured one by 4 percentage points in the median, but by 19 to 28 in copper, TiN and AuAl₂, and in an earlier test by 38 in VN."}, "notes": ["The spectrum is that of independent particles, without local fields or spin–orbit coupling. The free electrons' damping isn't calculated, but taken as 0.1 eV. The transitions between bands are smeared by 0.1 eV, and their lifetimes, which would smooth peaks and dips, are left out.", "A reflectance is a flat surface's at normal incidence, and the colour is that of its mirror reflection in daylight. They and ε are means over polarisations. The film is free-standing and has that mean ε, and the sunlight is AM1.5G. The sphere is far smaller than the wavelength, and a value for a range is a mean over photon energy.", "The lowest plasmon is taken as the first energy at which ε₁ rises through zero with an ε₂ under 2, or under 5 if that zero is sharp. The strongest peak of energy loss can lie far higher. Over 8 eV ε₁ often grazes zero, so the plasmon can be many eV wide, and another zero could have counted. Its energy hasn't been tested against measurement."], "structure": {"cell": {"a": 8.934, "c": 3.571}, "sites": [["Zr", "1a", 0, 0, 0], ["Zr", "1d", "1/3", "2/3", 0.5], ["Ni", "3j", 0.1001, 0.395, 0], ["Ni", "3j", 0.3903, 0.214, 0], ["Ni", "3k", 0.0539, 0.7685, 0.5], ["Ni", "3k", 0.5392, 0.1144, 0.5], ["P", "1e", "2/3", "1/3", 0], ["P", "3j", 0.0791, 0.6276, 0], ["P", "3k", 0.2568, 0.0422, 0.5]], "relaxed_in": "r²SCAN", "starting_structure": "a measured one from the Crystallography Open Database"}, "values": {"unscreened_plasma_energy_of_free_electrons_eV": 1.61, "least_unscreened_plasma_energy_over_polarisations_eV": 1.33, "polarisation_of_plasmon_and_onset": "along c", "lowest_plasmon_eV": 21.26, "interband_onset_eV": null, "reflectance_percent": {"450 nm": 42, "550 nm": 46, "633 nm": 48, "650 nm": 48}, "permittivity_at_633_nm": {"ε1": 1.7, "ε2": 15}, "interband_ε2": {"0.5 eV": 99, "0.75 eV": 52, "1 eV": 37, "1.25 eV": 32, "1.5 eV": 23, "2 eV": 15, "3 eV": 13, "5 eV": 7.9}, "colour_CIELAB": {"L*": 73, "a*": 1, "b*": 4, "C*": 4}, "sunlight_absorbed_by_an_opaque_piece_percent": 46, "daylight_through_a_10_nm_film_percent": 31, "width_of_hyperbolic_range_eV": 0.0, "absorption_of_a_small_sphere_in_water_um2_per_um3": {"400 to 700 nm": 15, "700 to 1350 nm": 5.8}, "mean_interband_ε2_from_800_to_2500_nm": 43}, "ground_state": {"method": "r²SCAN", "program": "dft", "energy_above_hull_meV_per_atom": 1, "magnetic_order": "none"}, "notes_on_the_results": {"notes": ["The free electrons' plasma energy is 1.61 eV (1.3 across c and 2.1 along c). The plasmon is given for light polarised along c, where the crystal conducts best. That polarisation's ε₁ first rises through zero at 0.12 eV, but with an ε₂ of 255 that is too damped to count as a plasmon. The lowest zero that is sharp, or has little loss, is the plasmon at 21.26 eV.", "For light polarised along c, the ε₂ of the transitions between bands is already over 1 at 0.3 eV, the lowest energy that is looked at, so no onset is given. A clear window, in which it stays under 1 just above the plasmon, is looked for only where the plasmon lies under 5 eV.", "At 633 nm, depending on the polarisation, it reflects 49% across c and 44% along c, a contrast of 6 points by the unrounded values.", "The absorption of a small sphere of it in water has no strong, clear peak between 0.5 and 5 eV, but rises to 51 μm² per μm³ by 5 eV. The sphere's plasmon needs ε₁ near −3.5 and a small ε₂.", "From 0.53 eV to 1.29 eV, ε₁ is negative for one polarisation and positive for another, and that is the widest of several such stretches. But to count as hyperbolic it has to be larger in size than ε₂ in both, and no such range is 0.05 eV wide. Within that stretch it comes nearest at 0.92 eV, where ε is 7.4 + 42i across c and −17 + 38i along c."]}, "run_times": {"this_property": ["r²SCAN single point with independent-particle optics (21 atoms, 300 k-points, 150 empty bands): 68 min on 16 vCPUs (AMD EPYC)."]}}